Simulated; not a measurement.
{"formula": "MnPt6In", "space_group": "Fm-3m", "property": "altermagnetism and spin splitting", "method": {"name": "r²SCAN", "program": "dft", "known_error": "Its classing of a given order agreed with a second analysis for all 137 antiferromagnets in our tests, so it is as sure as the calculated order and structure."}, "notes": ["The values leave out spin–orbit coupling.", "The remaining notes are on the crystal's structure and ground state.", "r²SCAN can give a metal moments that are too large, or that the real one lacks, and can choose the wrong order."], "caution": "The crystal's structure or ground state is in some doubt; see the notes after the results.", "values": {"is_altermagnet": false, "largest_spin_moment_within_a_sphere_μB": 4.19}, "structure": {"cell": {"a": 7.937}, "sites": [["Mn", "4a", 0, 0, 0], ["Pt", "24d", 0, 0.25, 0.25], ["In", "4b", 0.5, 0.5, 0.5]], "relaxed_in": "r²SCAN", "starting_structure": "a calculated one, made by putting other elements into a structure from the Materials Project or the Crystallography Open Database and relaxing it with the learned potential PET-OMat"}, "ground_state": {"method": "r²SCAN", "program": "dft", "energy_above_hull_meV_per_atom": 22, "magnetic_order": "antiferromagnetic"}, "notes_on_the_results": {"notes": ["In the calculated order, spins are opposed in 2/3 of the Mn–Mn pairs at 5.61 Å and in none at 7.94 Å. The real crystal's pattern can be another.", "It isn't an altermagnet, since a translation takes one spin's atoms to the other's, which makes the two spins' bands the same at every k-point. None of the orders that were searched is one.", "The remaining notes are on the crystal's structure and ground state.", "Another structure of this formula, one from Alexandria in space group P4/mmm, lies 17 meV per atom below the crystal."]}}